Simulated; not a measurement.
{"formula": "Ca2AlGe3", "space_group": "Pnma", "property": "plasma frequency and Fermi velocity", "method": {"name": "r²SCAN", "program": "The DFT code and BoltzTraP2 26.3.1", "known_error": "In our tests on 28 metals, its plasma frequencies missed the measured ones by 13% in the median and were mostly too high, most of all in the magnets Fe and FeSn, at 1.7 and 2.6 times the measured."}, "notes": ["BoltzTraP2 interpolated the bands from 207 irreducible k-points. The sums over the Fermi surface are at 300 K, without spin–orbit coupling. The plasma frequency is Drude's, unscreened. All electrons are taken to have one mean free path λ, which isn't calculated. Correlations that make electrons heavier are left out."], "values": {"plasma_frequency_eV": 2.25, "rms_fermi_velocity_1e5_m_per_s": 4.9, "resistivity_times_mean_free_path_1e-16_ohm_m2": 51.5, "lowest_plasma_frequency_eV": 0.88, "highest_plasma_frequency_eV": 3.28, "resistivity_times_mean_free_path_along_best_axis_1e-16_ohm_m2": 24.7, "resistivity_times_mean_free_path_along_worst_axis_1e-16_ohm_m2": 238}, "structure": {"cell": {"a": 7.037, "b": 4.204, "c": 18.535}, "sites": [["Ca", "4c", 0.1551, 0.25, 0.079], ["Ca", "4c", 0.2084, 0.25, 0.3022], ["Al", "4c", 0.4637, 0.25, 0.9411], ["Ge", "4c", 0.1156, 0.25, 0.6873], ["Ge", "4c", 0.2364, 0.25, 0.4653], ["Ge", "4c", 0.4684, 0.25, 0.6912]], "relaxed_in": "r²SCAN", "starting_structure": "a calculated one from the Alexandria database"}, "ground_state": {"method": "r²SCAN", "program": "dft", "energy_above_hull_meV_per_atom": 21, "magnetic_order": "none"}, "notes_on_the_results": {"notes": ["The plasma frequency is 3.28 eV along b, 1.94 along a and 0.88 along c, with a root mean square of 2.25. On their own k-mesh, these sums have 0.19 states per eV and atom at the Fermi level.", "The resistivity times λ is 24.7 × 10⁻¹⁶ Ω m² along b, 73.9 along a and 238 along c, with a harmonic mean of 51.5."]}, "run_times": {"this_property": ["r²SCAN single point with band energies, 5 runs (24 atoms, 100 k-points): from 25 s (bands at 207 k-points) to 1.7 min (bands at 320 k-points) on 16 vCPUs, summing to 4.1 min.", "BoltzTraP2, band interpolation and Boltzmann transport, 3 runs (24 atoms, 10 bands): from 4 s (36 irreducible k-points) to 5 s (207 irreducible k-points) on 4 vCPUs (AMD EPYC), summing to 13 s.", "Together these used 66 vCPU-minutes."]}}